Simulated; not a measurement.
{"formula": "Mg(OH)2", "space_group": "P-3m1", "property": "the electronic and static permittivities, Born charges and optical vibrations at Γ", "method": {"name": "the dielectric response, starting from the crystal as relaxed in r²SCAN+D4", "program": "our DFT code", "run_in": "r²SCAN+D4", "as_run": ["Our DFT code calculated the response to a field by perturbation theory in r²SCAN, and the vibrations at Γ from displacements in r²SCAN+D4, for the relaxed crystal."], "by_quantity": ["birefringence: r²SCAN, of the electrons alone, at long wavelengths; in size", "electronic permittivity: r²SCAN", "refractive index: r²SCAN, of the electrons alone, at long wavelengths"], "in_general": "Perturbation theory gives the electronic permittivity and, except in most magnets, the Born charges. Where it can't take the ground state's functional, another stands in. Harmonic vibrations give the ions' part. Against measurements, r²SCAN's electronic permittivity was typically 5% off (HSE06's 2%), at worst 31% high or 66% low, and the top frequency 3%. Across 120 crystals, r²SCAN's static permittivity was typically 4% off below 20, and 21% above. Our DFT code gives the electrons' response and force constants. A repeat uses VASP. Our own scripts take slopes where runs give only forces or Berry phases, impose symmetry and sum rules, find the modes, and apply Gonze and Lee's formulas."}, "notes": ["Our DFT code calculated the response to a field by perturbation theory in r²SCAN, and the vibrations at Γ from displacements in r²SCAN+D4, for the relaxed crystal."], "structure": {"cell": {"a": 3.135, "c": 4.632}, "sites": [["Mg", "1a", 0, 0, 0], ["O", "2d", "1/3", "2/3", 0.2237], ["H", "2d", "1/3", "2/3", 0.4309]], "relaxed_in": "r²SCAN+D4", "starting_structure": "a measured one from the Crystallography Open Database"}, "values": {"electronic_permittivity": "2.52 (in r²SCAN)", "static_permittivity": 7.2, "refractive_index": "1.587 (in r²SCAN)", "birefringence": "0.004 (in r²SCAN)", "lowest_optical_vibration_at_Γ_in_cm⁻¹": 291, "highest_vibration_at_Γ_without_the_longitudinal_shift_in_cm⁻¹": 3837, "highest_vibration_at_Γ_with_the_longitudinal_shift_in_cm⁻¹": 3857}, "notes_on_the_results": {"notes": ["Electronic permittivity ε∞, with the ions held: 2.51 in the plane of a and b and 2.53 along c, with a mean of 2.52. Well below the gap and above the vibrations, the mean gives a refractive index of 1.587, and the birefringence is 0.004, with the higher index for a field along c.", "Born charges in e, as means over directions: Mg +2.03, O −1.41, H +0.40.", "Static permittivity, with the ions free and the cell held: 8.85 in the plane of a and b and 4.02 along c, with a mean of 7.24. Of the 4.72 that the ions add to the mean, 2.69 comes from the vibration at 414 cm⁻¹ (kinetic energy 93% H), 1.53 from that at 379 cm⁻¹ (58% Mg and 38% O) and 0.49 from that at 491 cm⁻¹ (58% Mg and 40% O). The polar vibrations' mean frequency, weighted by what each adds and taken over inverse squares, is 408 cm⁻¹.", "Optical vibrations at Γ, without the longitudinal shift, in cm⁻¹: 291 (×2), 379* (×2), 414* (×2), 466, 491*, 853 (×2), 3793, 3837*. Those marked * are infrared-active. The lowest one's kinetic energy is 99% O, and the highest one's 94% H. With the field that a long polar wave brings, the highest frequency in any direction is 3857 cm⁻¹."]}, "run_times": {"this_calculation": ["Our DFT code, r²SCAN+D4 finite-difference Γ-point phonons with their ground state (5 atoms, 288 k-points): 31 s on 4 vCPUs (Intel Xeon).", "Our DFT code, r²SCAN DFPT permittivity and Born charges with their ground state (5 atoms, 288 k-points): 8 s on 4 vCPUs (Intel Xeon).", "Together these used 2.6 vCPU-minutes."]}}